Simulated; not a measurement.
{"material": "amorphous Si₅₄Y₂₆Mg₂₀ oxide", "family": "silicate glasses and oxynitrides", "design": {"base": "Si", "second": "Mg", "second_percent": 20, "third": "Y", "third_percent": 26, "fourth": null, "fourth_percent": 0, "nitrogen": 0}, "nominal_atomic_percent": {"Mg": 7.49, "O": 62.55, "Si": 20.22, "Y": 9.74}, "method": "One cell of this glass, which learned potentials quenched from the melt and DFT then relaxed. One cell's values scatter about the glass's. Springs kept the hot anions from pairing. So fast a quench leaves more disorder than a real glass has, and the composition may really crystallise or unmix. VASP then calculated the cells in r²SCAN+rVV10 at one k-point, without spin. A cell counts as relaxed if no force is over 0.15 eV/Å. A learned potential proposes how the ions follow a strain or a field, and directions in which it slides are pinned. That can leave one cell's modulus a fifth too high. The moduli are Voigt's averages, an upper bound. Neighbours are counted within 1.32 times the cation's usual distance to its three nearest anions, and their means are over the cations. The mean bond length averages each kind of bond's median. The formation energy is from the elements' crystals and molecules, whose runs had their own cutoff and k-meshes, with no correction. The electrons' responses are plain r²SCAN's. The spectrum is of independent electrons on a finer mesh, with the empty bands raised by HSE06's shift. Tauc's line is fitted where α is 30,000 to 200,000 per cm, and no gap is given where it ends well below the cells' lowest transitions. The index is at 633 nm, from ε∞ in a finite field, with that spectrum's dispersion.", "check_against_measurements": {"summary": "Against measurements on dense films and bulk glasses of oxides and oxynitrides, this method's mean error, and its root-mean-square error in a change, were: density 1% low and 5% (45 cases); Young's modulus 18% low and 21% (29 cases); index 1% high and 3% (34 cases); dielectric constant κ 3% low and 37% (76 cases); Tauc gap 13% low and 23% (31 cases, and 1 with no value). Over amorphous materials of all sorts, they were 1% high and 2% for 50 bond lengths, and 1% high and 13% for 53 coordination numbers. No formation energy or thermal conductivity was compared.", "properties": {"density": {"bar": "met", "least_change_taken_as_resolved": "12%"}, "Young's modulus": {"bar": "missed, with an error in a change of 21% (23% among films), against a bar of 11% and 64% for predicting no change", "least_change_taken_as_resolved": "26%"}, "refractive index": {"bar": "missed, with an error in a change of 4.1% among films, against a bar of 3.5% and 19% for predicting no change", "least_change_taken_as_resolved": "7%"}, "dielectric constant κ": {"bar": "missed, with an error in a change of 37% (45% among films), against a bar of 15% and 90% for predicting no change", "least_change_taken_as_resolved": "57%"}, "Tauc gap": {"bar": "missed, with an error in a change of 23%, against a bar of 9% and 39% for predicting no change", "least_change_taken_as_resolved": "26%"}, "mean bond length": {"bar": "missed, with an error in a change of 2.7% among films, against a bar of 2% and 22% for predicting no change", "least_change_taken_as_resolved": "4%"}, "mean coordination number": {"bar": "missed, with an error in a change of 13% (15% among films), against a bar of 10% and 69% for predicting no change", "least_change_taken_as_resolved": "17%"}}}, "atoms_in_the_cell": {"Mg": 8, "O": 65, "Si": 21, "Y": 10}, "density_g_per_cm3": 3.244, "youngs_modulus_gpa": 91.488, "mean_coordination": 4.821, "mean_bond_length_angstrom": 1.954, "formation_energy_ev_per_atom": -3.219, "static_dielectric_constant": 8.384, "refractive_index": 1.648, "tauc_gap_ev": 6.305, "bulk_modulus_gpa": 69.36, "shear_modulus_gpa": 35.733, "electronic_dielectric_constant": 2.674, "hse06_gap_between_levels_at_gamma_ev": 5.701, "failures": [], "structure_from_the_learned_potential": {"cubic_cell_side_angstrom": 11.191, "positions_angstrom": {"Mg": [[5.516, 4.406, 1.807], [3.137, 10.57, 7.75], [4.144, 9.527, 3.289], [10.116, 2.489, 1.813], [9.132, 7.891, 1.063], [2.819, 3.034, 3.038], [6.344, 6.93, 3.207], [1.103, 8.593, 6.808]], "O": [[7.203, 7.842, 1.399], [9.368, 3.8, 3.302], [2.435, 4.676, 1.71], [0.823, 6.203, 3.259], [2.162, 10.213, 6.084], [1.058, 6.502, 0.649], [4.571, 6.528, 8.978], [8.081, 11.013, 4.008], [5.899, 2.17, 9.243], [6.381, 7.687, 6.897], [7.197, 10.472, 1.584], [6.256, 3.023, 0.474], [6.287, 3.401, 6.843], [4.51, 5.922, 2.92], [1.34, 10.926, 3.517], [6.895, 7.245, 9.735], [2.171, 7.478, 8.046], [8.669, 4.19, 0.875], [0.615, 8.032, 5.002], [2.541, 8.223, 2.966], [2.983, 1.299, 4.778], [8.562, 3.073, 5.644], [1.89, 2.967, 7.146], [6.537, 10.014, 5.892], [9.397, 0.74, 1.905], [1.594, 1.85, 1.876], [10.021, 8.211, 10.562], [4.637, 2.791, 2.507], [9.469, 5.616, 5.186], [2.103, 10.243, 9.408], [0.028, 4.14, 1.511], [5.219, 8.292, 4.379], [6.259, 4.747, 9.534], [8.616, 9.934, 8.864], [9.446, 6.346, 2.258], [5.403, 5.646, 5.238], [3.857, 4.445, 7.4], [7.92, 1.275, 7.502], [10.879, 8.489, 8.194], [10.62, 2.328, 7.782], [3.444, 11.039, 1.916], [9.44, 9.241, 2.508], [6.403, 1.438, 5.369], [5.142, 5.907, 0.371], [4.837, 8.824, 1.54], [4.287, 9.127, 8.52], [11.11, 3.514, 5.383], [2.851, 6.586, 4.978], [4.239, 0.859, 10.692], [10.103, 5.204, 9.984], [10.358, 2.618, 10.873], [5.452, 11.043, 3.594], [8.231, 3.17, 9.762], [1.306, 10.647, 0.682], [1.289, 1.418, 10.027], [3.371, 4.078, 4.583], [4.032, 1.074, 7.883], [7.677, 7.855, 4.57], [10.73, 10.682, 9.821], [7.107, 5.165, 2.715], [5.97, 9.669, 10.695], [3.037, 7.871, 10.501], [1.621, 4.775, 9.218], [3.349, 3.034, 9.52], [0.576, 1.039, 5.794]], "Si": [[0.411, 2.476, 6.552], [9.627, 4.058, 4.946], [6.631, 3.272, 10.143], [8.628, 4.948, 2.319], [3.469, 7.757, 8.925], [1.052, 11.086, 10.284], [8.648, 10.663, 2.495], [6.375, 9.136, 0.997], [6.614, 11.149, 4.685], [7.385, 2.299, 6.421], [0.943, 5.392, 1.835], [6.422, 8.406, 5.436], [9.436, 3.942, 10.65], [1.865, 0.255, 2.046], [4.02, 5.555, 4.449], [4.345, 1.724, 9.333], [5.767, 6.2, 10.132], [2.626, 3.93, 8.286], [1.748, 7.341, 4.066], [1.785, 0.25, 5.041], [10.0, 9.247, 9.323]], "Y": [[5.828, 5.494, 7.259], [4.249, 2.618, 5.991], [9.758, 7.482, 4.146], [1.411, 3.212, 11.071], [9.382, 1.245, 9.019], [0.457, 6.707, 9.698], [3.35, 6.863, 1.29], [3.716, 9.954, 11.013], [5.37, 1.141, 1.63], [6.621, 9.086, 8.616]]}}, "structure_relaxed_by_dft": {"cubic_cell_side_angstrom": 11.157, "positions_angstrom": {"Mg": [[5.509, 4.394, 1.795], [3.124, 10.563, 7.733], [4.097, 9.514, 3.285], [10.422, 2.318, 1.936], [9.108, 7.835, 1.087], [2.767, 3.087, 2.927], [6.306, 6.884, 3.215], [1.088, 8.573, 6.781]], "O": [[7.167, 7.807, 1.414], [9.342, 3.742, 3.219], [2.393, 4.648, 1.602], [0.855, 6.158, 3.243], [2.142, 10.155, 6.094], [1.027, 6.518, 0.63], [4.572, 6.518, 8.938], [8.056, 10.925, 4.049], [5.898, 2.172, 9.204], [6.328, 7.66, 6.894], [7.23, 10.439, 1.598], [6.265, 3.001, 0.476], [6.354, 3.392, 6.812], [4.466, 5.891, 2.898], [1.314, 10.856, 3.551], [6.893, 7.246, 9.717], [2.175, 7.486, 8.0], [8.533, 4.465, 0.731], [0.587, 7.987, 4.998], [2.515, 8.214, 2.958], [3.01, 1.233, 4.804], [8.586, 2.925, 5.544], [1.892, 3.002, 7.097], [6.451, 9.981, 5.898], [9.492, 0.672, 2.029], [1.405, 1.852, 1.976], [9.974, 8.138, 10.523], [4.613, 2.791, 2.514], [9.369, 5.534, 5.162], [2.093, 10.273, 9.397], [11.119, 4.162, 1.481], [5.152, 8.253, 4.372], [6.245, 4.741, 9.503], [8.58, 9.9, 8.842], [9.432, 6.326, 2.311], [5.385, 5.585, 5.2], [3.931, 4.419, 7.31], [7.912, 1.209, 7.471], [10.833, 8.459, 8.161], [10.591, 2.378, 7.781], [3.386, 11.066, 1.922], [9.418, 9.147, 2.555], [6.374, 1.421, 5.345], [5.121, 5.905, 0.371], [4.81, 8.837, 1.543], [4.273, 9.132, 8.513], [11.088, 3.496, 5.324], [2.841, 6.578, 4.98], [4.222, 0.876, 10.646], [10.413, 4.914, 9.986], [10.195, 2.487, 11.007], [5.431, 10.992, 3.567], [8.232, 3.19, 9.698], [1.258, 10.638, 0.701], [1.212, 1.475, 10.023], [3.299, 4.062, 4.528], [4.026, 1.095, 7.833], [7.613, 7.825, 4.581], [10.686, 10.633, 9.808], [7.083, 5.125, 2.746], [5.965, 9.677, 10.678], [3.01, 7.858, 10.458], [1.736, 4.884, 9.094], [3.336, 3.052, 9.46], [0.577, 1.036, 5.813]], "Si": [[0.413, 2.494, 6.534], [9.588, 3.988, 4.871], [6.636, 3.271, 10.106], [8.599, 4.932, 2.29], [3.472, 7.745, 8.888], [1.025, 11.096, 10.277], [8.662, 10.589, 2.548], [6.365, 9.123, 1.013], [6.575, 11.093, 4.678], [7.398, 2.248, 6.388], [0.912, 5.39, 1.799], [6.349, 8.376, 5.435], [9.415, 3.878, 10.677], [1.795, 0.265, 2.079], [3.984, 5.529, 4.432], [4.334, 1.743, 9.286], [5.761, 6.196, 10.101], [2.689, 3.955, 8.195], [1.732, 7.319, 4.059], [1.778, 0.231, 5.059], [9.956, 9.204, 9.304]], "Y": [[5.885, 5.467, 7.214], [4.292, 2.613, 5.884], [9.693, 7.446, 4.183], [1.207, 3.399, 10.821], [9.356, 1.224, 8.996], [0.51, 6.725, 9.632], [3.322, 6.852, 1.281], [3.696, 9.955, 10.987], [5.347, 1.145, 1.63], [6.586, 9.088, 8.593]]}}, "run_times": ["melt and quench on the learned potential PET-MAD-S 1.6 (with VASP's single points, to correct its pressure), 6 runs (99 to 104 atoms): 5,531 to 14,059 s each on 4 vCPUs (AMD EPYC).", "r²SCAN+rVV10 relaxation in VASP, 6 runs (99 to 104 atoms): 441 to 706 s each on 16 vCPUs (AMD EPYC, Intel Xeon).", "r²SCAN response to a field in VASP, 4 runs (99 to 104 atoms): 1,438 to 1,823 s each on 16 vCPUs (AMD EPYC).", "r²SCAN+rVV10 force constants in VASP, 4 runs (99 to 104 atoms): 490 to 1,297 s each on 16 vCPUs (AMD EPYC, Intel Xeon).", "r²SCAN+rVV10 elastic constants in VASP, 6 runs (99 to 104 atoms): 788 to 1,191 s each on 16 vCPUs (AMD EPYC, Intel Xeon).", "HSE06 levels in VASP, 4 runs (99 to 104 atoms): 170 to 286 s each on 16 vCPUs (AMD EPYC).", "r²SCAN optical spectrum in VASP, 4 runs (99 to 104 atoms): 495 to 800 s each on 16 vCPUs (AMD EPYC)."]}